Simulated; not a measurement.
{"formula": "CsGa3", "space_group": "I-4m2", "property": "phonon spectrum", "method": {"name": "harmonic phonons by finite displacements in r²SCAN", "program": "The DFT code for the forces and phonopy 4.13 for the interpolation, with our own scripts for the force constants and sums", "known_error": "In our tests of r²SCAN on insulators without moments, the highest optical frequency at Γ, without any longitudinal shift, was typically 1.3% from the measured one (91 crystals) and the entropy at 298 K 1.2% (62), with nine in ten within about 6 and 4%, but one soft polar mode was 30% too low."}, "notes": ["The force constants are from frozen waves at 4 distinct wavevectors, on a superlattice that is at least 12 Å across.", "The LO–TO splitting is from Born charges and ε∞ found by perturbation theory with r²SCAN.", "The optical frequencies at Γ are without the shift of the longitudinal modes.", "The sums over the modes are given whether or not the crystal survives to each temperature, and leave out anharmonicity and thermal expansion.", "An instability between the calculated wavevectors could be missed, as could a weak one to a uniform strain.", "The Debye temperature is that of a Debye spectrum with the same mean frequency, and can lie far from the usual one, which rests on the sound waves.", "The dispersion's lines are in the reciprocal axes of the conventional cell, and run from Γ up to the wave that doubles the primitive cell. A point with * is interpolated, which is least sure for the lowest branches, and can make a real mode imaginary. At ζ = 0 the longitudinal modes have their shift for that direction.", "Wavevectors q are in the reciprocal axes of the conventional cell."], "caution": "The crystal's structure or ground state is in some doubt; see the notes after the results.", "structure": {"cell": {"a": 6.396, "c": 15.265}, "sites": [["Cs", "2a", 0, 0, 0], ["Cs", "4f", 0, 0.5, 0.1274], ["Ga", "2b", 0, 0, 0.5], ["Ga", "8i", 0.2091, 0, 0.2253], ["Ga", "8i", 0.3077, 0, 0.389]], "relaxed_in": "r²SCAN", "starting_structure": "a calculated one from the Materials Project"}, "values": {"has_imaginary_modes": false, "highest_frequency_cm-1": 250, "optical_frequencies_at_gamma_cm-1": [52, 52, 64, 70, 70, 75, 75, 79, 79, 80, 89, 89, 92, 95, 97, 98, 107, 107, 107, 139, 139, 145, 146, 147, 159, 172, 172, 190, 203, 203, 220, 238, 248], "highest_longitudinal_frequency_at_gamma_cm-1": 250, "frequencies_at_zone_boundary_cm-1": {"q = (1/2, 1/2, 0)": [41, 57, 59, 60, 62, 66, 70, 71, 76, 79, 80, 83, 84, 85, 86, 92, 101, 105, 108, 110, 113, 115, 115, 134, 138, 140, 145, 166, 179, 181, 189, 197, 209, 213, 241, 247], "q = (0, 0, 1)": [41, 41, 46, 46, 55, 58, 58, 76, 79, 79, 79, 83, 86, 87, 87, 93, 93, 95, 98, 98, 99, 111, 131, 142, 142, 144, 158, 160, 169, 169, 190, 203, 203, 222, 241, 249], "q = (1/2, 0, 1/2)": [42, 46, 48, 56, 62, 64, 65, 71, 75, 76, 76, 83, 84, 89, 89, 92, 97, 97, 102, 106, 111, 113, 119, 139, 140, 144, 152, 163, 171, 183, 185, 205, 208, 212, 242, 246]}, "dispersion_cm-1": {"(ζ, 0, 0)": {"ζ = 0": [0, 0, 0, 52, 52, 64, 70, 70, 75, 76, 79, 80, 80, 89, 89, 92, 95, 97, 98, 107, 107, 108, 139, 141, 145, 146, 147, 159, 172, 173, 190, 203, 204, 220, 238, 248], "ζ = 1/2*": [42, 45, 48, 56, 63, 65, 66, 72, 74, 76, 76, 79, 85, 90, 90, 92, 96, 97, 103, 108, 111, 113, 117, 138, 140, 145, 154, 162, 171, 182, 185, 205, 208, 212, 242, 246], "ζ = 1": [41, 41, 46, 46, 55, 58, 58, 76, 79, 79, 79, 83, 86, 87, 87, 93, 93, 95, 98, 98, 99, 111, 131, 142, 142, 144, 158, 160, 169, 169, 190, 203, 203, 222, 241, 249]}, "(ζ, ζ, 0)": {"ζ = 0": [0, 0, 0, 52, 52, 64, 70, 70, 75, 76, 79, 80, 80, 89, 89, 92, 95, 97, 98, 107, 107, 108, 139, 141, 145, 146, 147, 159, 172, 173, 190, 203, 204, 220, 238, 248], "ζ = 1/4*": [37, 39, 49, 54, 58, 63, 74, 74, 76, 77, 79, 80, 81, 82, 88, 89, 94, 100, 102, 107, 109, 114, 129, 133, 141, 141, 159, 162, 171, 178, 188, 202, 208, 214, 239, 247], "ζ = 1/2": [41, 57, 59, 60, 62, 66, 70, 71, 76, 79, 80, 83, 84, 85, 86, 92, 101, 105, 108, 110, 113, 115, 115, 134, 138, 140, 145, 166, 179, 181, 189, 197, 209, 213, 241, 247]}, "(0, 0, ζ)": {"ζ = 0": [0, 0, 0, 52, 52, 65, 70, 70, 75, 75, 79, 79, 80, 89, 89, 92, 95, 97, 98, 107, 107, 107, 139, 139, 145, 147, 148, 160, 172, 172, 190, 203, 203, 220, 238, 250], "ζ = 1/2*": [24, 24, 43, 51, 51, 61, 64, 64, 77, 77, 82, 82, 84, 87, 89, 91, 91, 95, 104, 104, 105, 107, 136, 140, 140, 145, 156, 160, 170, 170, 190, 203, 203, 221, 239, 249], "ζ = 1": [41, 41, 46, 46, 55, 58, 58, 76, 79, 79, 79, 83, 86, 87, 87, 93, 93, 95, 98, 98, 99, 111, 131, 142, 142, 144, 158, 160, 169, 169, 190, 203, 203, 222, 241, 249]}}, "density_of_states": {"bin_width_cm-1": 20, "percent_of_modes": [0, 2, 11, 18, 19, 12, 6, 7, 7, 4, 8, 1, 5]}, "mean_frequency_cm-1": 118, "mean_frequency_by_element_cm-1": {"Cs": 70, "Ga": 134}, "debye_temperature_of_the_mean_frequency_K": 226, "widest_gap_cm-1": 16, "branch_groups": [{"branches": 31, "range_cm-1": [0, 190], "kinetic_energy_percent": {"Ga": 71, "Cs": 29}}, {"branches": 3, "range_cm-1": [197, 222], "kinetic_energy_percent": {"Ga": 100}}, {"branches": 2, "range_cm-1": [238, 250], "kinetic_energy_percent": {"Ga": 100}}], "zero_point_energy_meV_per_atom": 21.9, "vibrational_free_energy_meV_per_atom": {"50 K": 21, "100 K": 14, "200 K": -13, "298 K": -51, "600 K": -213, "1000 K": -488}, "vibrational_entropy_J_per_K_mol_atoms": {"50 K": 6.9, "100 K": 17.8, "200 K": 32.8, "298 K": 42.3, "600 K": 59.4, "1000 K": 72.1}, "isochoric_heat_capacity_J_per_K_mol_atoms": {"50 K": 11.8, "100 K": 19.4, "200 K": 23.2, "298 K": 24.1, "600 K": 24.7, "1000 K": 24.9}, "isochoric_specific_heat_at_298_K_J_per_g_K": 0.282, "mean_on_site_force_constant_N_per_m": {"Cs": 41, "Ga": 87}, "rms_displacement_along_one_axis_at_298_K_Å": {"Cs": 0.124, "Ga": 0.107}, "rms_displacement_along_one_axis_at_0_K_Å": {"Cs": 0.045, "Ga": 0.047}, "rms_displacement_by_axis_at_298_K_Å": {"Cs": {"c": 0.12, "perpendicular to c": 0.126}, "Ga": {"c": 0.102, "perpendicular to c": 0.109}}}, "ground_state": {"method": "r²SCAN", "program": "dft", "energy_above_hull_meV_per_atom": 0, "magnetic_order": "none"}, "notes_on_the_results": {"notes": ["The zone's boundary is listed only where a wave doubles the cell. The softest mode there has 91% of its kinetic energy on Cs. Cs moves furthest.", "The remaining notes are on the crystal's structure and ground state.", "In r²SCAN, a gap as narrow as this crystal's is often half the real one, or less."]}, "run_times": {"this_property": ["r²SCAN single point (12 atoms, 256 k-points): 26 s on 4 vCPUs (AMD EPYC).", "r²SCAN single point, 53 runs: from 15 s (12 atoms, 256 k-points) to 80 s (24 atoms, 128 k-points) on 16 vCPUs (AMD EPYC), summing to 44 min.", "r²SCAN DFPT permittivity and Born charges with their ground state (12 atoms, 147 k-points, 588-point k-mesh for the density and further k-points of its own for the field's response): 4.0 min on 16 vCPUs (AMD EPYC).", "phonopy, phonon spectrum and thermal properties from given force constants (12 atoms): 3 s on 4 vCPUs (AMD EPYC).", "phonopy, phonon density of states from given force constants (12 atoms): 2 s on 4 vCPUs (AMD EPYC).", "phonopy, phonon dispersion from given force constants (12 atoms): 1 s on 4 vCPUs (AMD EPYC).", "Together these used 13 vCPU-hours."]}}